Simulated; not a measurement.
{"formula": "SrIrSi", "space_group": "Cmce", "property": "orbital make-up of the electronic states", "method": {"name": "r²SCAN, with Löwdin's projections of the states", "program": "our DFT code", "known_error": "In our tests on 61 crystals, our DFT code and VASP agreed within 0.05 eV on a centre and 1 point on a share nine times in ten, but another choice of orbitals often changes a share by 10 to 60% of itself, and typically moves a centre by 0.1 eV, or by 0.3 for an early metal's d and 0.7 for a metal's p."}, "notes": ["Our DFT code projects the states on free atoms' orbitals, made orthogonal by Löwdin's method, and our own script averages over energy, so counts and shares are approximate.", "A shell's centre is the mean energy of the middle 80% of its filled states, over all its element's atoms, and its marks are the means around their 10% and 90% points. Its count includes its share of the bonds, so a formally empty shell has one too.", "Energies are from the Fermi level, and states are counted down to −12 eV, or −17 for Si 3p. A shell may have gaps between its marks, so its centre is a mean and needn't be a level. Weight in a distant band can pull a mark far out, and the centre too.", "Densities of states are of both spins, and are converged to about 5%, except beside narrow peaks and in dips. Those at the Fermi level are averaged over about 0.1 eV, so beside a steep edge they take in its tail.", "The rest of the states lies in shells that aren't named, such as most elements' outer s, or in no orbital, as between the atoms. Most metals' empty p shells aren't projected on, so their neighbours' counts and shares take in part of that weight.", "The empty d shell of Sr is projected on for the shares, and not for the counts.", "The d shell of Sr is wide enough to take in part of the neighbours' states, so its weight at the Fermi level can be too high.", "These states are calculated without spin–orbit coupling, which would split Ir 5d."], "caution": "The crystal's structure or ground state is in some doubt; see the notes after the results.", "structure": {"cell": {"a": 9.616, "b": 7.778, "c": 7.775}, "sites": [["Sr", "8d", 0.1902, 0, 0], ["Ir", "8f", 0, 0.1287, 0.3709], ["Si", "8f", 0, 0.1668, 0.6663]], "relaxed_in": "r²SCAN", "starting_structure": "a calculated one from the Alexandria database"}, "values": {"filled_shells": {"Ir 5d": {"electrons_per_atom": 8.4, "centre_eV": -2.79, "lower_mark_eV": -5.1, "upper_mark_eV": -1.6}, "Si 3p": {"electrons_per_atom": 3.2, "centre_eV": -3.05, "lower_mark_eV": -5.2, "upper_mark_eV": -0.6}}, "states_at_the_fermi_level_per_eV_per_atom": 0.28, "mean_states_per_eV_per_atom_in_ranges_from_the_fermi_level": {"−1.5 to 0 eV": 0.38, "−0.3 to 0 eV": 0.28, "0 to 0.3 eV": 0.29, "0 to 1.5 eV": 0.42}, "shares_at_the_fermi_level_percent": {"Si 3p": 31, "Ir 5d": 27, "Sr 4d": 24, "the rest": 18}, "states_at_the_fermi_level_per_eV_per_atom_of_its_element": {"Sr 4d": 0.21, "Ir 5d": 0.23, "Si 3p": 0.26}}, "ground_state": {"method": "r²SCAN", "program": "our DFT code", "energy_above_hull_meV_per_atom": 0, "magnetic_order": "none"}, "notes_on_the_results": {"notes": ["Within 1.5 eV of the Fermi level the density of states, per eV and atom and averaged over about 0.1 eV, is highest (0.73) at −0.60 eV. It stays above half of that from −0.83 to −0.38 eV. Within 1.5 eV of the Fermi level it is lowest (0.23) at +0.10 eV.", "The remaining notes are on the crystal's structure and ground state.", "The crystal's relaxation moved far from the starting structure.", "The crystal's relaxation began in space group P2_1/c with 12 atoms in the primitive cell, and ended within 0.03 Å of the higher symmetry of space group Cmce."]}, "run_times": {"this_property": ["Our DFT code, r²SCAN single point with density of states, 2 runs (12 atoms, 180 k-points, 1,089-point k-mesh for the density of states): 40 to 71 s each on 16 vCPUs.", "Of these, the runs added for the analysis of the shells (methods run: r²SCAN) used 19 vCPU-minutes.", "Of these, the runs added for the analysis of the Fermi level (methods run: r²SCAN) used 11 vCPU-minutes.", "A calculation may also rest on runs that weren't added for it."]}}